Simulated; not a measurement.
{"fragment": "IrF", "formula": "IrF", "face": "IrAl(110)", "about": "Part of a network of reactions for the thermal atomic layer deposition of IrAl on itself. The slab was cut from the crystal at rev-vdW-DF2's lattice (a = 3.006 Å), and is 6.5 Å thick, with its lowest 50% of atoms held and Al and Ir outermost. In rev-vdW-DF2 it had the lowest surface energy, by only 1 to 3%, of 8 endings of 5 low-index faces that aren't polar, each in its smallest cell, at chemical potentials midway between those of the film's equilibria with its two neighbouring solids. In rev-vdW-DF2's tests of this slab with Cl, CO and an adatom, a finer k-mesh than the energies' moved an energy of adsorption by up to 0.04 eV (2.2%), a wider cell (where the site was the same) by 0.02 eV (1.0%), and more held layers by 0.08 eV (4.1%), where the percentages are of those energies' mean size.", "method": "Plane-wave PAW DFT. rev-vdW-DF2 made the structures and vibrations, from starts that learned potentials proposed, and r²SCAN+rVV10, optB88-vdW and RPBE are single points on those structures. optB88-vdW is close kin to rev-vdW-DF2, so their agreement shows little, and RPBE has no dispersion, so it binds large fragments too weakly. A star marks what is adsorbed. Each fragment is alone in its cell on a clean face, where a film that grows is crowded and rough. Energies are electronic, with no zero-point energy unless they say so. The slab is Al32Ir32, with its lowest 32 atoms held, in a cell of 1.02 nm² by 22.5 Å, with a dipole correction. Its k-mesh is 2×2 shifted for structures and 3×3 for energies, which are extrapolated from a Gaussian smearing of 0.2 eV. Each energy had a search for lower electronic states. rev-vdW-DF2's also tested for a magnet, and the other methods have spin only where it found one. Free molecules and solids were relaxed in rev-vdW-DF2 too, in cells and meshes of their own, and each method has one cutoff for them and the slab. Atoms count as bonded within 1.22 times the sum of their covalent radii plus 0.1 Å, and hollows of different stacking aren't told apart. Wavenumbers are with the slab held still, so by the reduced mass the stretch of a bond to one of its atoms is too low, by up to about half where that atom is much the lighter.", "search": "The learned potential PET-MAD relaxed 40 starts, which were made by docking it at random sites. It then tried 16 changes to the lowest. Another learned potential relaxed 48 more starts. DFT relaxed 3 of the proposed structures.", "known_errors": ["Against 9 binding energies of H, O and small molecules on Ru, Rh and Ir, derived from measurements, the mean absolute error was 0.33 eV (29% of the mean size) in rev-vdW-DF2, 0.49 (43%) in r²SCAN+rVV10, 0.33 (29%) in optB88-vdW and 0.29 (25%) in RPBE. In rev-vdW-DF2, all of them were too strong. RPBE's error is mostly that of NH₃ and two alkanes, which it binds too weakly or not at all. In rev-vdW-DF2, 7 differences between them of over 0.2 eV (0.61 on average) were 25% off, and 100% had the right sign. So rev-vdW-DF2 missed our pass mark (0.2 eV and 25%, with differences under 50% off and 85% right in sign). Trends between faces are barely tested. No measured case had a halogen, a precursor or a large ligand, or was on Mo or a compound.", "In all 26 whole reactions that were checked against tabulated enthalpies (of metal halides, carbonyls and RuO₄), all four methods put the way from the gaseous precursor to the film too far uphill, by a mean 1.6 to 1.9 eV a molecule (47% to 57% of the mean size). Their spread doesn't show this error, and how it's shared among the steps is unknown.", "A random 75 early fragments were searched again, about three times as hard and from another seed. In rev-vdW-DF2 that found a state over 0.1 eV lower (3% of a mean formation energy) in 6 of them, by at most 0.8 eV. The larger ones among them had had about 50 to 65 starts on PET-MAD, where later ones have 112."], "first_starts_that_became_something_else_on_PET-MAD": {"Ir* + F*": 10}, "formation_energy_eV": {"reaction": "Ir(solid) + HF(g) → IrF* + 0.5 H2(g)", "rev-vdW-DF2": 0.88, "r²SCAN+rVV10": 0.87, "optB88-vdW": 0.7, "RPBE": 0.85, "range": "0.18 eV, 22% of their mean size (0.18 eV without RPBE)", "signs": "agree"}, "in_rev-vdW-DF2": {"bonded": "Ir to 2 Al and 2 Ir", "bonds_to_the_slab_Å": {"Ir1–Al(s)": [2.36, 2.37], "Ir1–Ir(s)": [2.64, 2.64]}, "own_bonds_Å": {"Ir1–F2": 1.88}, "bader_charge_e": -1.2, "bader_charges_e": {"Ir1": -0.64, "F2": -0.56}, "work_function_eV": {"clean": 5.22, "with_it": 5.78}, "d_band_centre_of_the_bonded_atoms_when_clean_eV": -1.69, "largest_move_of_a_slab_atom_Å": 0.32, "wavenumbers_cm-1": "62 83 124 140 170 604", "poses_and_their_eV_above_it_on_the_structures_mesh": [["Ir to 2 Al and 2 Ir", 0.0], ["Ir to 1 Al and 2 Ir", 0.3]], "structure_Å": "Ir1 0.00 0.00 1.48; F2 0.00 0.00 3.36; Al(s) -1.05 -1.49 -0.03; Al(s) 1.05 1.48 -0.03; Ir(s) -1.67 1.18 -0.19; Ir(s) 1.68 -1.19 -0.18"}, "run_times": ["a search for a fragment's poses with the learned potential PET-MAD (66 atoms): 79 s on 16 vCPUs (Intel Xeon).", "relaxations with a learned potential, and not DFT (66 atoms): 5 s on one shared H100.", "rev-vdW-DF2 relaxation of a slab, 4 runs (64 to 66 atoms): 18 to 192 s each on 16 vCPUs (AMD EPYC, Intel Xeon).", "rev-vdW-DF2 single point on a slab, with a search for lower electronic states, 3 runs (64 to 66 atoms): 18 to 356 s each on 16 vCPUs (AMD EPYC, Intel Xeon).", "r²SCAN+rVV10 single point on a slab, with a search for lower electronic states, 2 runs (64 to 66 atoms): 67 to 188 s each on 16 vCPUs (AMD EPYC, Intel Xeon).", "optB88-vdW single point on a slab, with a search for lower electronic states, 2 runs (64 to 66 atoms): 24 to 36 s each on 16 vCPUs (AMD EPYC).", "RPBE single point on a slab, with a search for lower electronic states, 2 runs (64 to 66 atoms): 18 to 19 s each on 16 vCPUs (AMD EPYC).", "rev-vdW-DF2 force constants of an adsorbate by finite differences in the DFT code (66 atoms): 129 s on 16 vCPUs (Intel Xeon)."]}